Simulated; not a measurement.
{"formula": "MgGeN2", "space_group": "I-42d", "property": "point defect", "of": {"defect": "C on N's site"}, "method": {"name": "r²SCAN supercell at one k-point, searched from several starting structures in PBEsol, relaxed in VASP, given its energies by single points in our DFT code, corrected for its size, and set against HSE06's band edges", "program": "VASP 6.6.1 for the supercells' structures, with our DFT code for their energies, our DFT code for the band edges and the permittivity, and pydefect 0.10.1 for the correction", "known_error": "Twenty-four acceptors' levels were 0.26 eV from measured ones on average, and mostly too deep; formation energies were 0.5 eV off for Schottky and Frenkel pairs, nearly all in halides, and a like calculation of neutral oxygen vacancies was 0.8 eV off. All those tests but the oxygen vacancies' had VASP's energies for the supercells, and not our DFT code's. The cells weren't relaxed again in our DFT code, which would usually change the energies only slightly. A capture's relaxation and emission peak are more sensitive to that."}, "notes": ["Charges from +3 to −1 were calculated, in a supercell of 80 atoms whose images lie 9.8 Å apart. There, at one mean-value k-point, away from Γ, VASP relaxed 19 defect structures with PBEsol, and then, with r²SCAN, the best at each charge that the defect held. A relaxation stops, often at its first step in the second functional, once it is predicted to gain under 4 meV more in the first or 8 meV in the second, and that gain is counted. One that runs out of steps may have up to 50 meV left. The size correction (after Kumagai and Oba) uses a static permittivity of 8.3 to 9.7 by axis.", "The remaining notes are on the crystal's structure and ground state.", "The gap in r²SCAN is typically 20 to 30% too narrow, by our tests."], "caution": "Some of these results are doubtful; see the notes after them.", "structure": {"cell": {"a": 4.681, "c": 8.559}, "sites": [["Mg", "4a", 0, 0, 0], ["Ge", "4b", 0, 0, 0.5], ["N", "8d", 0.2889, 0.25, 0.125]], "relaxed_in": "r²SCAN", "starting_structure": "a calculated one from the Alexandria database"}, "values": {"host_band_gap_eV": 3.96, "stable_charges": [3, 1, 0, -1], "transition_levels": [{"charges": "+3/+1", "above_valence_band_eV": 0.45, "below_conduction_band_eV": 3.5}, {"charges": "+1/0", "above_valence_band_eV": null, "below_conduction_band_eV": null}, {"charges": "0/-1", "above_valence_band_eV": 2.1, "below_conduction_band_eV": 1.86}], "formation_energy_with_fermi_level_at_valence_band_top_eV": {"+3": null, "+2": null, "+1": null, "0": 2.89, "-1": 4.99}, "formation_energy_with_fermi_level_in_mid_gap_eV": 2.89, "growth_for_these_energies": {"chemical_potentials_from_elements_at_0_K_eV": {"C": -0.18, "N": -0.97}, "in_equilibrium_with": ["elemental Ge", "solid Mg₃N₂ from the Materials Project", "solid MgCN₂ from the Materials Project"]}, "unpaired_electrons": {"+3": null, "+1": null, "0": 1, "-1": 0}, "capture_of_a_carrier": {"charge_before": -1, "captures": "hole", "zero_phonon_line_eV": 2.1, "relaxation_energy_eV": 0.57, "mean_phonon_energy_meV": 64, "huang_rhys_factor": null, "classical_barrier_to_nonradiative_capture_eV": null, "emission_peak_if_radiative_eV": 1.53, "emission_width_at_300_K_eV": 0.49}}, "ground_state": {"method": "r²SCAN", "program": "our DFT code", "energy_above_hull_meV_per_atom": 27, "magnetic_order": "none"}, "notes_on_the_results": {"notes": ["Aligned by the mean electrostatic potential, HSE06's valence-band top lies 0.58 eV below r²SCAN's, and its conduction-band bottom 0.17 eV above r²SCAN's, whose gap is 3.21 eV with the supercell's settings. Unless it is said below, a deep level stays put while those edges move, so its depth changes by that edge's shift.", "The formation energies and levels are from single points in our DFT code with r²SCAN, at the same k-point, on the structures that VASP relaxed: the perfect cell's and the defect's at charges of +3, +2, +1, 0 and −1. The elements' energies are our DFT code's too, as the chemical potentials are. The structures, the spins, the orbitals that decide which states count and the relaxation that follows a capture are VASP's. So are r²SCAN's own gap and band edges above.", "The level (+3/+1) takes more than one electron at once, but a charge between may be stable, so a negative U isn't shown.", "At a charge of −1, it has 2 Ge at 1.87 Å and 2 Mg at 2.09 Å, where N had 2 Ge at 1.87 Å and 2 Mg at 2.08 Å. At a charge of 0, with one unpaired electron and 63% of the atoms' spin on one C, it has 2 Ge at 1.92 Å and 2 Mg at 2.17 Å, where N had 2 Ge at 1.87 Å and 2 Mg at 2.08 Å. At a charge of +1, with two unpaired electrons and 54% of the atoms' spin on one C, it has 2 Ge at 1.96 Å and 2 Mg at 2.26 Å, where N had 2 Ge at 1.87 Å and 2 Mg at 2.08 Å. At a charge of +3, it has 1 N at 1.20 Å, where N had 2 Ge at 1.87 Å and 2 Mg at 2.08 Å (of which 2 Mg are now 2.68 to 3.45 Å away and 2 Ge are now 2.07 to 4.16 Å away), and lies 2.3 Å off the site, and one Ge atom has moved 0.7 Å off its site.", "By these energies the crystal can't form from N₂ at 1000 K and 1 bar (−1.03 eV for N), so the growth that needs the least of that gas is taken, whether or not it is the best.", "At a charge of −1 the defect can capture a hole from the valence-band top, which frees 2.10 eV. The atoms then move, by 1.5 amu^½ Å in mass-weighted distance, and give 0.57 eV to phonons, so the emission peaks at 1.53 eV. Of that relaxation, 0.19 eV is the correction for the cell's size, mostly for the ions' polarisation beyond it. The motion and its forces are only those within the cell. By the forces that set off that motion, the phonons' mean energy is 64 meV. That makes the band 0.45 eV wide at half its height in the cold, and 0.49 eV at 300 K. The classical barrier to capture and the Huang–Rhys factor are too sensitive to the small forces that were left on the initial structure to be given. Any error in HSE06's gap passes into these energies. Stiff modes rule the phonons' mean energy, so a Huang–Rhys factor made from it would be a lower bound. In our tests in GaN, this method's emission peaks were 0.15 to 0.9 eV too low.", "The size correction reaches 1.9 eV, so the energy at a charge of +3 is less sure. The level (+3/+1) lies inside r²SCAN's own valence band, and would leave the gap if it moved with that edge to HSE06's. Each charge's spin was chosen at a k-point that splits degenerate levels, and in PBEsol unless another came close there, so a higher one may be the true one. At a charge of +3 it has moved so far that it is really an interstitial beside a vacancy. Only the nearest neighbours are listed, so longer bonds may be left out. HSE06 often makes so wide a gap too narrow, by a few tenths of an eV or, in the widest, by over 2 eV, so levels may lie further from one edge or both than is given, and one just inside the true gap may be missed. The edges' error also passes into the formation energies of charged states, and of those with a shallow or localised carrier.", "With two or more holes, this defect may have a lower structure than the search found, since the atoms around it can then bond or move in more ways than were tried. So the values that this is likeliest to change aren't given, and the others are for the structures that were found.", "The remaining notes are on the crystal's structure and ground state.", "The crystal lies 27 meV per atom above another structure of this formula, one from the Materials Project in space group Pna2_1."]}, "run_times": {"this_property": ["Our DFT code, r²SCAN single point (8 atoms, 5×5×5 k-mesh): 5 s on 4 vCPUs (AMD EPYC).", "Our DFT code, HSE06 single point with band energies (8 atoms, 75 k-points, bands at 2 k-points): 18 s on 16 vCPUs (AMD EPYC).", "Our DFT code, r²SCAN single point with band energies (8 atoms, 6×6×6 k-mesh, bands at 4 k-points): 6 s on 4 vCPUs (AMD EPYC).", "Our DFT code, r²SCAN DFPT Γ-point phonons, permittivity and Born charges with their ground state (8 atoms, 5×5×5 k-mesh, further k-points of its own for the field's response): 35 s on 4 vCPUs (AMD EPYC).", "pydefect, finite-size charge corrections, 22 runs: 2 to 3 s each on 4 vCPUs, summing to 50 s.", "Our DFT code, r²SCAN single point, 6 runs (80 atoms, 1 k-point): from 23 s (charged cell) to 51 s (spin-polarised, charged cell) on 4 vCPUs (Intel Xeon), summing to 3.5 min.", "Its runs, timed or not, include those on the perfect crystal, and any on an element, but not those behind its hull of competing phases."]}}